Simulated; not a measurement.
{"property": "adsorption energy", "adsorbate": "Si(OEt)4", "adsorbate_name": "tetraethoxysilane", "adsorbate_formula": "C8H20O4Si", "surface": "bare cubic TaN(100), distorted", "series": ["Adsorption of the compounds SiX4 on bare cubic TaN(100), distorted, changing the ligands"], "definition": "The energy of the slab with one adsorbate, less those of the relaxed clean slab and the free adsorbate, so that a negative one means binding. It has no zero-point, thermal or spin–orbit term.", "method": "Plane-wave PAW DFT, with a dipole correction and Gaussian smearing of 0.2 eV, extrapolated to none. r²SCAN+rVV10 relaxed the slabs at a cutoff of 570 eV with a Γ-centred 3×3 mesh. rev-vdW-DF2 and vdW-DF2 each relaxed the lowest structure and its references again, with no search of its own (so a looser form may be lower in it) and with the slab scaled to its own lattice, at 510 eV (570 for vdW-DF2). The free adsorbate is in a box, at Γ with 0.01 eV of smearing, relaxed from a conformer that the learned potential OrbMol chose. The DFT code's cutoffs are the middle of a smooth edge, and its single points have its search for lower electronic states. The slab's runs have no spin.", "slab": "The slab was cut from the bulk crystal, with 3 atomic layers. The lowest is held at the bulk's places. The best arrangements from annealing with the learned potential PET-MAD-S were at most 0.01 eV lower in DFT. Its cell has 48 Ta and 48 N, and one adsorbate on one side, which is 0.65 per nm².", "search": "The learned potential PET-MAD with D3 and another learned potential proposed poses from 240 starts and 48 further moves. DFT took a few steps in 10 trials, and went on to relax 4. The search was for the whole molecule, and didn't look for its reactions, whose products may lie much lower. Starts were put in contact, so a barrier may lie between the gas and a structure here.", "known_errors": "Against 5 measured energies of small molecules on RuO₂, IrO₂ and TiN, r²SCAN+rVV10 failed our check. It missed them by 0.47 eV on average (41% of their mean), mostly binding too strongly. The other methods' errors in the energies were 31% in rev-vdW-DF2, 17% in vdW-DF2 and 36% in RPBE. None of those adsorbates had Si. Against the RPA on its own structures, on Cu, Ru, Mo and TiN, r²SCAN+rVV10 bound molecules more strongly by 0.42 eV on average (44%, in 38 cases), and atoms and radicals by 0.45 eV (12%, in 17). rev-vdW-DF2 did so by 21% and 13%. In 70 random cases, two searches that were at least as thorough as this one differed by over 0.05 eV in five (by up to 1.2 eV, or about 50%), and in a sixth only one of them found a minimum with the molecule whole. So a lower structure is missed in a few per cent or more. In 25 cases, 1.3 to 2 times the area moved the energy by 0.02 eV on average (1%), and 0.19 at most. On ten metallic faces two more held layers moved CO's and O's energies by 0.06 eV on average (2%), and by 0.13 at most. ", "notes": ["Real cubic TaN has vacancies. This perfect, thin slab distorts, which lifts one top N in four and lowers the energy by about 0.17 eV for each top Ta. That pattern is this cell's, not a measured one, and an adsorbate can change it.", "The energies here count from a higher, metastable form."], "adsorption_energy_eV": {"r²SCAN+rVV10": -3.42, "rev-vdW-DF2": -2.97, "vdW-DF2": -2.44}, "agreement": "The 3 functionals agree on the sign. They span 0.98 eV, or 29% of r²SCAN+rVV10's value.", "log10_of_the_desorption_rate_per_s": {"about": "Only an estimate, which takes the binding energy for the barrier. Its prefactor of 1e16 per second is assumed, and could be off by two or three powers of ten. Each 0.1 eV of error in the energy is about another, and r²SCAN+rVV10 mostly binds too strongly, so the true rate is probably higher, and may lie outside the range. A reaction may come first.", "150 °C": {"r²SCAN+rVV10": -25, "range_over_the_functionals": [-25, -13]}, "300 °C": {"r²SCAN+rVV10": -14, "range_over_the_functionals": [-14, -5]}}, "in_r²SCAN+rVV10": {"geometry": {"about": "A bond here is a distance within 0.4 Å of the sum of two covalent radii, or 0.3 Å with H.", "binding": "3 of its O are each bonded to 1 Ta of the surface; its Si is bonded to 1 N of the surface.", "bonds_to_the_surface": {"adsorbate O (which had bonds to 1 C and 1 Si) to surface Ta (which had 5 N among its neighbours)": {"ang": [2.2, 2.21, 2.23], "bond_index_ICOBI": [0.41, 0.4, 0.34]}, "adsorbate Si (which had bonds to 4 O) to surface N (which had bonds to 5 Ta)": {"ang": [1.74], "bond_index_ICOBI": [0.72]}}, "height_of_its_lowest_O_over_the_outermost_N_ang": 1.54, "its_most_changed_bonds_free_and_adsorbed_ang": {"Si–O": [[1.625, 1.853], [1.625, 1.837], [1.625, 1.696], [1.625, 1.646]], "C–O": [[1.427, 1.443], [1.427, 1.432], [1.427, 1.429], [1.427, 1.428]]}, "largest_move_in_the_slab_but_for_H_ang": {"N": 0.2}, "shortest_distance_to_its_periodic_images_ang": 4.74}, "parts_of_the_energy_eV": {"straining_the_slab": 0.42, "straining_the_adsorbate": 3.77, "between_its_periodic_images_without_the_slab": 0.0, "joining_the_two_in_those_shapes": -7.61}, "rVV10's_term_within_the_whole_eV": -1.04, "bader_charges_e": {"net_on_the_adsorbate's_atoms": -0.04, "at_its_closest_bonds_before_and_after": {"adsorbate O (which had bonds to 1 C and 1 Si)": [-1.42, -1.34], "surface Ta (which had 5 N among its neighbours)": [1.81, 1.91], "adsorbate Si (which had bonds to 4 O)": [3.32, 3.25], "surface N (which had bonds to 5 Ta)": [-1.67, -1.92]}}, "dipole_of_the_free_adsorbate_debye": 0.01, "work_function_clean_and_covered_eV": [3.35, 2.48], "d_band_centre_of_the_clean_site_from_the_fermi_level_eV": {"Ta": 0.54}, "other_relaxed_structures": [{"binding": "3 of its O are each bonded to 1 Ta of the surface; its Si is bonded to 1 N of the surface.", "closest_bonds": ["adsorbate O (which had bonds to 1 C and 1 Si) to surface Ta (which had 5 N among its neighbours), 2.20 Å", "adsorbate O (which had bonds to 1 C and 1 Si) to surface Ta (which had 5 N among its neighbours), 2.21 Å"], "energy_from_the_same_zero_eV": -3.34}, {"binding": "2 of its O are each bonded to 1 Ta of the surface; its Si is bonded to 1 N of the surface; 1 of its H is bonded to 1 Ta of the surface; 1 of its C is bonded to 1 Ta of the surface. Within the slab 1 Ta–N bond opened.", "closest_bonds": ["adsorbate O (which had bonds to 1 C and 1 Si) to surface Ta (which had 5 N among its neighbours), 2.16 Å", "adsorbate O (which had bonds to 1 C and 1 Si) to surface Ta (which had 5 N among its neighbours), 2.17 Å"], "energy_from_the_same_zero_eV": -2.82}], "structure": {"about": "In Å, from the slab's nearest atom, with z along the outward normal.", "cell_ang": [[12.409, 0.0, 0.0], [0.0, 12.409, 0.0], [0.0, 0.0, 29.0]], "adsorbate": ["Si -0.34 0.33 1.68", "C -2.21 -3.11 2.66", "C -2.42 -1.64 2.39", "O -1.46 -1.13 1.46", "H -1.20 -3.31 3.02", "H -2.37 -3.69 1.74", "H -2.92 -3.46 3.41", "H -2.32 -1.06 3.32", "H -3.42 -1.46 1.98", "C 3.03 2.25 2.76", "C 1.55 2.39 2.45", "O 1.14 1.40 1.49", "H 3.32 2.99 3.51", "H 3.26 1.26 3.13", "H 3.63 2.44 1.86", "H 0.95 2.26 3.35", "H 1.33 3.38 2.03", "C -2.46 3.38 2.71", "C -2.55 1.91 2.38", "O -1.50 1.54 1.45", "H -2.60 3.98 1.81", "H -3.24 3.65 3.42", "H -1.49 3.62 3.14", "H -2.43 1.30 3.27", "H -3.50 1.66 1.90", "C 0.24 -1.23 5.24", "C 0.68 -0.90 3.84", "O -0.18 0.11 3.30", "H -0.77 -1.63 5.25", "H 0.91 -1.98 5.68", "H 0.26 -0.34 5.87", "H 1.71 -0.53 3.83", "H 0.65 -1.79 3.20"], "nearest_atoms_of_the_slab": ["N 0.00 0.00 0.00", "Ta -1.53 -1.38 -0.73", "Ta 1.37 1.56 -0.70", "Ta -1.54 1.60 -0.77", "N -3.16 -3.01 -0.70", "N -3.16 3.21 -0.71", "N 3.00 3.22 -0.68", "Ta -1.49 -4.64 -0.82", "N -0.04 3.24 -0.57", "Ta 4.68 1.75 -0.82", "Ta -1.50 4.87 -0.83", "Ta -4.87 1.73 -0.82", "N -3.23 0.09 -0.70", "N -0.01 -3.01 -0.52", "Ta -4.86 -1.54 -0.82", "N 3.06 0.08 -0.68", "Ta 1.34 4.89 -0.81", "N 6.14 3.19 -0.13", "N -3.22 6.31 -0.68", "Ta 1.41 -1.37 -0.84", "Ta -4.87 4.67 -0.82", "Ta 4.69 4.63 -0.81", "Ta -4.86 -4.48 -0.82", "N -0.09 -6.10 -0.09", "N -6.26 -3.01 -0.12"]}}, "as_the_other_functionals_relaxed_it": {"rev-vdW-DF2": {"lattice_longer_by_percent": 0.4, "bond_from_its_O_to_Ta_ang": 2.21}, "vdW-DF2": {"lattice_longer_by_percent": 2.9, "bond_from_its_O_to_Ta_ang": 2.24, "note": "Relaxed again without the adsorbate, its slab ended 0.05 eV below its first form in this functional, and its energies count from that lower one."}}, "orbital_levels_from_the_vacuum_eV": {"about": "An empty level within 1.2 eV of the vacuum is left out.", "r²SCAN+rVV10": {"free_adsorbate": {"highest_filled": -6.66}}}, "runs_below": "They are those on the slab with its adsorbate, and any that ran out of memory. The references' had like inputs, and are left out with their warnings. The first steps were stopped after six on purpose, which the DFT code can call a failure.", "run_times": ["run in the DFT code that needed more memory, 5 runs: 47 to 233 s each on 8 vCPUs (AMD EPYC).", "relaxations with a learned potential, and not DFT (129 atoms): 61 s on one shared H100.", "search for poses with the learned potential PET-MAD-S 1.6.0 and D3 (129 atoms): 1,901 s on 16 vCPUs (AMD EPYC).", "r²SCAN+rVV10 first steps from several poses in the DFT code, 3 runs (129 atoms): 1,363 to 3,029 s each on 16 vCPUs (AMD EPYC).", "r²SCAN+rVV10 relaxation, 4 runs (129 atoms): 1,952 to 3,022 s each on 16 vCPUs (AMD EPYC).", "run in the DFT code that needed more memory, 2 runs: 624 to 1,159 s each on 16 vCPUs (AMD EPYC, Intel Xeon).", "r²SCAN+rVV10 single point (129 atoms): 1,265 s on 32 vCPUs (Intel Xeon).", "r²SCAN+rVV10 single point, 3 runs (129 atoms): 657 to 795 s each on 16 vCPUs (AMD EPYC).", "rev-vdW-DF2 relaxation (129 atoms): 2,498 s on 16 vCPUs (AMD EPYC).", "rev-vdW-DF2 single point (129 atoms): 227 s on 16 vCPUs (AMD EPYC).", "vdW-DF2 relaxation (129 atoms): 3,079 s on 16 vCPUs (AMD EPYC).", "vdW-DF2 single point (129 atoms): 277 s on 16 vCPUs (AMD EPYC)."]}